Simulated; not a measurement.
{"formula": "TlSc3N2", "space_group": "P6_3/mmc", "property": "optical response and colour of a metal", "method": {"name": "r²SCAN", "program": "dft", "known_error": "In our tests on 21 metals, its reflectance near 633 nm missed the measured one by 4 percentage points in the median, but by 19 to 28 in copper, TiN and AuAl₂, and in an earlier test by 38 in VN."}, "notes": ["The spectrum is that of independent particles, without local fields or spin–orbit coupling. The free electrons' damping isn't calculated, but taken as 0.1 eV. The transitions between bands are smeared by 0.1 eV, and their lifetimes, which would smooth peaks and dips, are left out.", "A reflectance is a flat surface's at normal incidence, and the colour is that of its mirror reflection in daylight. They and ε are means over polarisations. The film is free-standing and has that mean ε, and the sunlight is AM1.5G. The sphere is far smaller than the wavelength, and a value for a range is a mean over photon energy. The dip is the lowest clear local minimum from 390 to 750 nm, and its place is only rough.", "The lowest plasmon is taken as the first energy at which ε₁ rises through zero with an ε₂ under 2, or under 5 if that zero is sharp. The strongest peak of energy loss can lie far higher. Over 8 eV ε₁ often grazes zero, so the plasmon can be many eV wide, and another zero could have counted. Its energy hasn't been tested against measurement."], "values": {"unscreened_plasma_energy_of_free_electrons_eV": 4.15, "least_unscreened_plasma_energy_over_polarisations_eV": 1.07, "polarisation_of_plasmon_and_onset": "across c", "lowest_plasmon_eV": 12.83, "interband_onset_eV": null, "reflectance_percent": {"450 nm": 31, "550 nm": 50, "633 nm": 53, "650 nm": 53}, "permittivity_at_633_nm": {"ε1": -0.25, "ε2": 15}, "dip_in_reflectance": {"wavelength_nm": 410, "reflectance_percent": 26}, "interband_ε2": {"0.5 eV": 21, "0.75 eV": 11, "1 eV": 8.1, "1.25 eV": 14, "1.5 eV": 21, "2 eV": 15, "3 eV": 5.6, "5 eV": 9.0}, "plasmonic_quality_−ε1/ε2_at_633_nm": 0.02, "colour_CIELAB": {"L*": 76, "a*": -4, "b*": 20, "C*": 21}, "sunlight_absorbed_by_an_opaque_piece_percent": 49, "daylight_through_a_10_nm_film_percent": 36, "width_of_hyperbolic_range_eV": 0.71, "absorption_of_a_small_sphere_in_water_um2_per_um3": {"400 to 700 nm": 25, "700 to 1350 nm": 6.7}, "mean_interband_ε2_from_800_to_2500_nm": 14}, "structure": {"cell": {"a": 3.253, "c": 19.929}, "sites": [["Tl", "2b", 0, 0, 0.25], ["Sc", "2a", 0, 0, 0], ["Sc", "4f", "1/3", "2/3", 0.1237], ["N", "4f", "1/3", "2/3", 0.5671]], "relaxed_in": "r²SCAN", "starting_structure": "a calculated one from the Open Quantum Materials Database"}, "ground_state": {"method": "r²SCAN", "program": "dft", "energy_above_hull_meV_per_atom": 1, "magnetic_order": "none"}, "notes_on_the_results": {"notes": ["The free electrons' plasma energy is 4.15 eV (5.0 across c and 1.1 along c). The plasmon is given for light polarised across c, where the crystal conducts best. That polarisation's ε₁ first rises through zero at 1.16 eV, but with an ε₂ of 11 that is too damped to count as a plasmon. The lowest zero that is sharp, or has little loss, is the plasmon at 12.83 eV.", "Up to 8 eV, the mean ε₂ of the transitions between bands has local peaks of 22 at 0.4 eV, 21 at 1.5 eV and 9.0 at 4.9 eV. For light polarised across c, the ε₂ of the transitions between bands is already over 1 at 0.3 eV, the lowest energy that is looked at, so no onset is given. A clear window, in which it stays under 1 just above the plasmon, is looked for only where the plasmon lies under 5 eV.", "At 633 nm, by axis, ε is −4.4 + 12i across c and 8.0 + 21i along c. Depending on the polarisation, it reflects 54% across c and 50% along c, a contrast of 4 points.", "Between 0.5 and 5 eV, a small sphere of it in water absorbs with its most prominent peak at 2.60 eV, where its cross-section for each volume is 36 μm² per μm³ and ε is −0.86 + 5.8i for the polarisation that absorbs most. By 5 eV that cross-section has risen further, to 44. The sphere's plasmon needs ε₁ near −3.5 and a small ε₂.", "From 0.3 eV, the lowest energy that is looked at, to 1.01 eV the crystal is hyperbolic: ε₁ is negative for one polarisation and positive for another, and in both larger in size than ε₂. The loss matters least at 0.72 eV, where ε is −39 + 19i across c and 19 + 9.1i along c. Its upper end is set by the negative ε₁, and just beyond it ε is −9.8 + 9.9i across c."]}, "run_times": {"this_property": ["r²SCAN single point with independent-particle optics (12 atoms, 507 k-points, 144 bands, k·p interpolation between the k-points): 2.1 min on 4 vCPUs (Intel Xeon)."]}}